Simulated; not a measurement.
{"formula": "ZnGa2Se4", "space_group": "I-4", "property": "relaxed structure and ground state", "method": {"name": "PBE", "program": "dft", "in_general": "The crystal is relaxed with density functional theory in a plane-wave PAW code, using PBE, a GGA functional, with spin. DFT starts from a learned potential's guess (PET-MAD or PET-OMat) where that lies near the starting structure, and from the starting structure too where the guess goes far. A few collinear magnetic orders are tried wherever a moment survives, and the relaxation keeps the starting symmetry unless such an order lowers it. All this is at 0 K, for perfectly ordered crystals, without zero-point energy, spin–orbit coupling, a Hubbard U or long-range dispersion forces."}, "values": {"volume_Å3_per_atom": 25.05, "density_g_per_cm3": 4.93, "formation_energy_eV_per_atom": -0.648, "band_gap_eV": 1.39, "least_direct_gap_eV": 1.39, "magnetic_order": "none"}, "structure": {"cell": {"a": 5.629, "c": 11.067}, "sites": [["Zn", "2a", 0, 0, 0], ["Ga", "2b", 0, 0, 0.5], ["Ga", "2c", 0, 0.5, 0.25], ["Se", "8g", 0.2353, 0.2584, 0.6327]], "relaxed_in": "PBE", "starting_structure": "a calculated one from the Materials Project", "before_relaxation": {"space_group": "I-4", "cell": {"a": 5.561, "c": 10.953}, "sites": [["Zn", "2a", 0, 0, 0], ["Ga", "2b", 0, 0, 0.5], ["Ga", "2c", 0, 0.5, 0.25], ["Se", "8g", 0.2357, 0.2572, 0.6322]]}}, "notes_on_the_results": {"notes": ["Relaxed ZnGa₂Se₄: space group I-4, 7 atoms in the primitive cell, 25.05 Å³ per atom, 4.93 g/cm³", "Neighbours: Zn has 4 Se at 2.50 Å [ZnSe₄ tetrahedron]. Ga1 has 4 Se at 2.46 Å [GaSe₄ tetrahedron]. Ga2 has 4 Se at 2.45 Å [GaSe₄ tetrahedron, angles 106 to 116°]. Se has 2 Ga at 2.45 and 2.46 Å and 1 Zn at 2.50 Å. The shortest Zn–Ga distance is 3.95 Å and Ga–Ga 3.95 Å.", "Formation energy: −0.648 eV per atom, from hcp Zn (space group P6_3/mmc), α-Ga (space group Cmce) and trigonal Se (space group P3_121).", "Magnetism: no moments survive from a start with parallel spins.", "Band gap (PBE): 1.39 eV, direct, at Γ."]}, "run_times": {"this_calculation": ["PBE single point, 2 runs (7 atoms): 6 s (4×4×4 k-mesh, spin-polarised) and 6 s (245 k-points) on 4 vCPUs (AMD EPYC).", "PBE relaxation (7 atoms, 4×4×4 k-mesh, 6 steps): 6 s on 4 vCPUs (AMD EPYC).", "PBE single point with band energies, 2 runs (7 atoms, 4×4×4 k-mesh): 4 s (bands at 3 k-points) and 6 s (bands at 49 k-points) on 4 vCPUs (AMD EPYC).", "Together these used 1.9 vCPU-minutes."]}}